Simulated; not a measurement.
{"formula": "Zn2In2S5", "space_group": "R3m", "property": "relaxed structure and ground state", "method": {"name": "r²SCAN+rVV10", "program": "dft", "in_general": "The crystal is relaxed with density functional theory in a plane-wave PAW code, using r²SCAN+rVV10, with spin. That is r²SCAN, a meta-GGA functional, with the nonlocal rVV10 term for dispersion forces. DFT starts from a learned potential's guess (PET-MAD or PET-OMat) where that lies near the starting structure, and from the starting structure too where the guess goes far. A few collinear magnetic orders are tried wherever a moment survives, and the relaxation keeps the starting symmetry unless such an order lowers it. All this is at 0 K, for perfectly ordered crystals, without zero-point energy, spin–orbit coupling or a Hubbard U."}, "values": {"volume_Å3_per_atom": 21.79, "density_g_per_cm3": 4.41, "formation_energy_eV_per_atom": -0.782, "cohesive_energy_eV_per_atom": 3.45, "band_gap_eV": 0.37, "least_direct_gap_eV": 0.37, "magnetic_order": "none"}, "structure": {"cell": {"a": 3.864, "c": 45.492}, "sites": [["Zn", "3a", 0, 0, 0], ["Zn", "3a", 0, 0, 0.1691], ["In", "3a", 0, 0, 0.407], ["In", "3a", 0, 0, 0.585], ["S", "3a", 0, 0, 0.0961], ["S", "3a", 0, 0, 0.2233], ["S", "3a", 0, 0, 0.3522], ["S", "3a", 0, 0, 0.4886], ["S", "3a", 0, 0, 0.951]], "relaxed_in": "r²SCAN+rVV10", "starting_structure": "a calculated one from the Materials Project", "before_relaxation": {"space_group": "R3m", "cell": {"a": 3.922, "c": 46.897}, "sites": [["Zn", "3a", 0, 0, 0], ["Zn", "3a", 0, 0, 0.1711], ["In", "3a", 0, 0, 0.4051], ["In", "3a", 0, 0, 0.5868], ["S", "3a", 0, 0, 0.094], ["S", "3a", 0, 0, 0.2259], ["S", "3a", 0, 0, 0.3517], ["S", "3a", 0, 0, 0.4911], ["S", "3a", 0, 0, 0.9521]]}}, "notes_on_the_results": {"notes": ["Relaxed Zn₂In₂S₅: space group R3m, 9 atoms in the primitive cell, 21.79 Å³ per atom, 4.41 g/cm³", "Neighbours: Zn1 and Zn2 have 4 S at 2.23 to 2.47 Å [ZnS₄ tetrahedron, angles 106 to 113°]. In1 has 4 S (3 at 2.45 and 1 at 2.49 Å) [InS₄ tetrahedron, angles 104 to 115°]. In2 has 6 S (3 at 2.58 and 3 at 2.68 Å) [InS₆ octahedron, angles 85 to 97°]. S1 has 3 In at 2.45 Å. S2 and S5 have 1 Zn at 2.23 to 2.47 Å and 3 In at 2.58 to 2.68 Å. S3 has 3 Zn at 2.39 Å and 1 In at 2.49 Å. S4 has 3 Zn at 2.32 Å. The shortest Zn–Zn distance is 3.86 Å and In–In 3.86 Å.", "The strongest bonds, judged by their lengths, form layers, and the shortest contact between those is Zn–S at 3.32 Å.", "Formation energy: −0.782 eV per atom, from hcp Zn (space group P6_3/mmc), fcc In (space group Fm-3m) and orthorhombic S₈ (space group Fddd).", "Magnetism: no moments survive from a start with parallel spins.", "Band gap (r²SCAN+rVV10): 0.37 eV, direct, at Γ. The valence bands are as high at the zone-boundary point k = (0, 0, 1.5), to within 0.01 eV. Here k is in the reciprocal axes of the conventional cell."]}, "run_times": {"this_calculation": ["r²SCAN+rVV10 single point, 4 runs (9 atoms): from 7 s (100 k-points, light settings) to 11 s (200 k-points) on 4 vCPUs, summing to 39 s.", "r²SCAN+rVV10 relaxation, 2 runs (9 atoms): 7 s (200 k-points, 2 steps) and 13 s (121 k-points, 8 steps) on 16 vCPUs (AMD EPYC).", "r²SCAN+rVV10 single point with band energies (9 atoms, 128 k-points, bands at 88 k-points): 7 s on 16 vCPUs (AMD EPYC).", "r²SCAN+rVV10 single point with band energies (9 atoms, 128 k-points, bands at 13 k-points): 8 s on 4 vCPUs (AMD EPYC).", "Together these used 10 vCPU-minutes."]}}